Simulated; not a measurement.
{"formula": "PdSbTe4", "space_group": "P2/m", "property": "Mössbauer parameters", "of": {"nucleus": "121Sb"}, "method": {"name": "r²SCAN+rVV10", "program": "dft", "known_error": "In our tests its isomer shifts missed 16 measured ones by 0.5 mm/s on average, and its quadrupole couplings missed 83 measured ones of various elements, three of them Sb's, by 10% in the median."}, "notes": ["The parameters are for atoms at rest. Velocities are for the γ ray of 37.13 keV. The coupling is eQVzz, for the ground level's tabulated quadrupole moment Q of −543 mb (Stone, IAEA, INDC(NDS)-0833, 2021).", "The isomer shift is against InSb, from the density at the nucleus by a straight line that is fitted to the measured shifts of 16 sites. In our tests that line put InSb itself at +0.47 mm/s, and not at zero. How well it ranks similar crystals hasn't been tested.", "Spin–orbit coupling is left out, which can move the gradients at and beside Sb and Te. In our tests it moved some heavy elements' by next to nothing, and Bi's in Bi₂Se₃ by over half.", "Where the asymmetry is near 1, the signs and Vzz's axis say little."], "structure": {"cell": {"a": 5.549, "b": 4.135, "c": 7.256, "beta": 91.07}, "sites": [["Pd", "1a", 0, 0, 0], ["Sb", "1f", 0, 0.5, 0.5], ["Te", "2m", 0.3017, 0, 0.3111], ["Te", "2n", 0.2655, 0.5, 0.8632]], "relaxed_in": "r²SCAN+rVV10", "starting_structure": "a calculated one from the Alexandria database"}, "values": {"sites": {"Sb": {"isomer_shift_mm_per_s": -3.8, "quadrupole_coupling_mm_per_s": -2.33, "Vzz_1e21_V_per_m2": 5.31, "asymmetry": 0.83, "Vzz_axis": "at 86° to its shortest bond (to Te)"}}}, "ground_state": {"method": "r²SCAN+rVV10", "program": "dft", "energy_above_hull_meV_per_atom": 49, "magnetic_order": "none"}, "notes_on_the_results": {"notes": ["By Löwdin's projections, Sb's valence shell holds 1.82 s and 2.90 p electrons, of which the p orbital along the axis of Vzz holds 0.94 electrons, and the two across it 0.98 each on average. These counts move charge from anions to cations, so they compare only between sites with like neighbours, and to about 0.03 electron. In our tests an imbalance of under 0.2 electron followed the gradient poorly. In a few test crystals an s electron was worth about −19 mm/s of shift, and a p electron +1."]}, "run_times": {"this_property": ["r²SCAN+rVV10 single point with electric field gradients, 2 runs (6 atoms): 16 s (1,134 k-points) and 29 s (2,340 k-points) on 16 vCPUs (AMD EPYC).", "r²SCAN+rVV10 single point (6 atoms, 540 k-points): 11 s on 16 vCPUs (AMD EPYC).", "Together these used 15 vCPU-minutes."]}}